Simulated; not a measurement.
{"formula": "BaBi2O6", "space_group": "Fddd", "property": "surface energy and band edges", "of": {"face": "(1 1 1)", "termination": "O, with O at 1.22 Å, Ba at 1.81 Å and O at 2.52 Å beneath it as cut"}, "method": {"name": "r²SCAN on a slab, with HSE06 for the band edges that are marked so", "program": "dft", "known_error": "In our tests on ten faces, ionisation energies were on average 0.4 eV off in HSE06 and 0.8 in r²SCAN, and up to 1.1 and 1.7 too low (MgO), and seven faces' affinities 0.3 and 0.4 eV off on average, and up to 0.9 and 1.2; the surface energy is untested."}, "notes": ["The band edges given are the crystal's own.", "The surface stress is rough: in our test on one face of a metal, it went from 0.8 to 1.9 N/m with the mesh and the thickness.", "The cut isn't flat, but goes round some atoms.", "The cut breaks 10.5 Bi–O (2.11 to 2.12 Å) and 3.5 Ba–O (2.76 Å) bonds per nm², for the two new faces together.", "The slab is bare and stoichiometric. A learned potential (PET-OMat) chose its cut and starting positions, from which r²SCAN relaxed it, with its middle held. A reconstruction may have been missed.", "The remaining notes are on the crystal's structure and ground state.", "The gap in r²SCAN is typically 20 to 30% too narrow, by our tests."], "caution": "Some of these results are doubtful; see the notes after them.", "structure": {"origin_choice": 2, "cell": {"a": 7.96, "b": 8.138, "c": 19.291}, "sites": [["Ba", "8a", 0.125, 0.125, 0.125], ["Bi", "16g", 0.125, 0.125, 0.5403], ["O", "16e", 0.4572, 0.125, 0.125], ["O", "32h", 0.087, 0.3695, 0.027]], "relaxed_in": "r²SCAN", "starting_structure": "a guess, made by putting other elements into another crystal's structure, and relaxing or resizing it with learned potentials", "slab": {"atoms": 54, "thickness_A": 16.4, "surface_cell": {"a": 5.69, "b": 10.43, "gamma": 105.5}}}, "values": {"surface_energy_J_per_m2": 0.91, "ionisation_energy_eV": 6.94, "electron_affinity_eV": 5.32, "ionisation_energy_hse06_eV": 8.01, "electron_affinity_hse06_eV": 5.51, "work_function_eV": 5.0, "gap_at_face_eV": 0.0, "tensile_surface_stress_averaged_over_directions_N_per_m": -0.3, "outer_atoms_move_out_from_slab_middle_A": {"O": -0.78}}, "ground_state": {"method": "r²SCAN", "program": "dft", "energy_above_hull_meV_per_atom": 24, "magnetic_order": "none"}, "notes_on_the_results": {"notes": ["Relaxing forms new O–O bonds of 1.42 Å.", "It moves O atoms by up to 1.2 Å, so the values are of a face that has rearranged, and may no longer end as it was cut.", "The face has states of its own at the Fermi level. Moments or a larger reconstruction could open a gap and lower the energy.", "In the slab's middle the Fermi level lies 0.3 eV above the crystal's gap. In a thick crystal, charge would pass between the face and the inside and bend the bands, so the ionisation energy and the affinity may be too high by about as much.", "HSE06 was run on a mesh that is coarse for a slab with no gap, so its band edges are less sure.", "The values leave out spin–orbit coupling, which takes the crystal's gap from 1.61 to 1.64 eV, and can move both band edges.", "Another cut of this face gives 0.72 J/m².", "The remaining notes are on the crystal's structure and ground state.", "The crystal lies 24 meV per atom above another structure of this formula, one built by analogy with a form of SrBi₂O₆, in space group P-31m."]}, "run_times": {"this_property": ["The learned potential PET-OMat, first guess at the structure, which DFT may not use (18 atoms): 8 s on 4 vCPUs (AMD EPYC).", "The learned potential PET-OMat, screening and relaxations of candidate slabs, 3 runs (at most 128 atoms): from 65 s (1 face) to 7.0 min (13 faces) on 16 vCPUs, summing to 11 min.", "r²SCAN relaxation in a fixed cell, 9 runs (cell with vacuum): from 21 s (36 atoms, 6 k-points, 5 steps) to 2.8 min (54 atoms, 28 k-points, 10 steps) on 16 vCPUs (AMD EPYC), summing to 8.4 min.", "r²SCAN single point, 13 runs: from 10 s (36 atoms, 6 k-points, cell with vacuum) to 80 s (54 atoms, 60 k-points, cell with vacuum) on 16 vCPUs (AMD EPYC), summing to 7.3 min.", "r²SCAN single point, 3 runs (18 atoms): from 12 s (36 k-points) to 17 s (40 k-points) on 4 vCPUs (AMD EPYC), summing to 45 s.", "r²SCAN single point with band energies, 3 runs (cell with vacuum): from 51 s (54 atoms, 8 k-points, bands at 22 k-points) to 94 s (90 atoms, 6 k-points, bands at 14 k-points) on 16 vCPUs (AMD EPYC), summing to 3.7 min.", "r²SCAN single point with band energies (18 atoms, 32 k-points, bands at 1 k-point): 12 s on 4 vCPUs (AMD EPYC).", "HSE06 single point, 5 runs: from 14 s (18 atoms, 32 k-points) to 2.0 min (36 atoms, 8 k-points, cell with vacuum) on 16 vCPUs (AMD EPYC), summing to 6.7 min.", "Together these used 9.9 vCPU-hours.", "These runs were for 4 cuts of its faces together."]}}